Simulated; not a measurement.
{"formula": "LiLaEuS3", "space_group": "C2/m", "property": "magnetic ground state among collinear orders", "method": {"name": "r²SCAN", "program": "dft", "known_error": "On compounds whose moments are Eu's in our tests, it told rightly whether a magnet has a net moment or is an antiferromagnet in 40 of 65, gave a net moment to 25 of the 51 antiferromagnets, and gave moments to all 6 that have no magnetic order. Its competing phases and elements may have used any of our builds. Put on one zero, their energies agreed within 0.13 meV per atom in nine of ten, but about one magnetic run in fifty ended in another state."}, "notes": ["The moments are spins alone, and a site's is that within a sphere whose radius is about 0.4 of its atom's shortest bond.", "A label such as S1 counts that element's sites, in the structure's order.", "r²SCAN can make the volume of a compound of divalent Eu 5% too small.", "r²SCAN can choose the wrong magnetic order in a metal."], "caution": "Some of these results are doubtful; see the notes after them.", "values": {"magnetic_order": "antiferromagnetic", "kind_of_order_is_decided_in_this_method": false, "net_moment_μB_per_formula_unit": 0.0, "site_moments_μB": {"Eu": [6.79, -6.79], "S1": [0.05, -0.05]}, "list_of_orders": [{"order": "the ground state's order (spins opposed in none of the Eu–Eu pairs at 4.43 Å, none at 5.02 Å, none at 6.00 Å and all at 7.67 Å)", "energy_meV_per_magnetic_atom": -2.6}, {"order": "spins opposed in none of the Eu–Eu pairs at 4.43 Å, all at 5.02 Å, none at 6.00 Å and all at 7.67 Å", "energy_meV_per_magnetic_atom": -1.8}, {"order": "spins opposed in none of the Eu–Eu pairs at 4.43 Å, all at 5.02 Å, none at 6.00 Å and none at 7.67 Å", "energy_meV_per_magnetic_atom": -1.7}, {"order": "spins opposed in all of the Eu–Eu pairs at 4.43 Å, all at 5.02 Å, all at 6.00 Å and none at 7.67 Å", "energy_meV_per_magnetic_atom": -1.0}, {"order": "parallel spins", "energy_meV_per_magnetic_atom": 0}]}, "structure": {"cell": {"a": 17.512, "b": 4.043, "c": 8.347, "beta": 104.33}, "sites": [["Li", "4i", 0.0066, 0, 0.3023], ["La", "4i", 0.3333, 0, 0.3992], ["Eu", "4i", 0.3694, 0, 0.9327], ["S", "2a", 0, 0, 0], ["S", "2d", 0, 0.5, 0.5], ["S", "4i", 0.1637, 0, 0.3477], ["S", "4i", 0.1763, 0, 0.8414]], "relaxed_in": "r²SCAN", "starting_structure": "a calculated one from the Open Quantum Materials Database"}, "ground_state": {"method": "r²SCAN", "program": "dft", "energy_above_hull_meV_per_atom": 50}, "notes_on_the_results": {"notes": ["By their coarse meshes of k-points, the list's energies can be several meV off.", "The magnetic order is undecided, since the lowest states are too close to rank with confidence. One of them has a net moment of 7.0 μB per formula unit, and the values are for another. Spins are parallel out to 7.61 Å, and opposed in all of the Eu–Eu pairs at 7.67 Å and in none at 8.09 Å. The spins form (001) layers 1.1 to 7.0 Å apart, two up and two down. The pairs that S bridges at over 140° are Eu–S–Eu at 6.00 Å (180°), all parallel.", "This is the lowest state found from ten collinear starts. The list's distances and energies, per Eu, are from rougher runs with fewer k-points, on the structure relaxed from parallel spins. With the full k-points, and relaxed only where that promised a gain, this state lies 2.1 meV per Eu below parallel spins. Relaxing this order promised next to no gain, so its structure is the one to which the parallel start relaxed. The list leaves out further states, from −0.9 up.", "r²SCAN puts europium's filled 4f states too high, which often closes a gap. In that functional the crystal's electrons nearly fill whole bands, so the real one may well be a semiconductor."]}}